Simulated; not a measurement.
{"formula": "Ce(SO4)(OH)", "space_group": "P2_1/c", "property": "refractive index and optical absorption", "method": {"name": "r²SCAN+U by independent particles, moved to HSE06's gap, without excitons, local fields, phonons or spin–orbit coupling", "program": "dft", "known_error": "We have no test on magnets, and in our tests on 54 other crystals with direct gaps over 1.2 eV, it missed the refractive index measured below the gap by 3% on average."}, "notes": ["Spin–orbit coupling, which is left out, splits a partly filled f shell, and may change the gap and this spectrum markedly.", "The onsets share the error of HSE06's gap. We have no test on such magnets, and in our tests on 44 magnetic insulators of 3d metals HSE06 missed the measured gap by 0.7 eV on average.", "The remaining notes are on the crystal's structure and ground state.", "In our tests on UO₂, CeO₂ and CeF₃, the gap in r²SCAN+U was about 1 to 3 eV too narrow (against the measured gaps in Chen and Kaltsoyannis, J. Phys. Chem. C 126, 11426, 2022; Lukens et al., Chemical Science, 2023; and Itoh et al., Journal of Luminescence, 2009).", "r²SCAN+U can choose the wrong magnetic order, or give one to a crystal that really has none."], "caution": "Some of these results are doubtful; see the notes after them.", "structure": {"cell": {"a": 4.541, "b": 12.606, "c": 7.099, "beta": 111.41}, "sites": [["Ce", "4e", 0.1612, 0.0672, 0.3045], ["H", "4e", 0.2063, 0.6544, 0.9681], ["S", "4e", 0.4024, 0.144, 0.885], ["O", "4e", 0.1993, 0.0684, 0.9478], ["O", "4e", 0.2249, 0.2429, 0.8147], ["O", "4e", 0.2328, 0.5866, 0.0373], ["O", "4e", 0.3072, 0.6652, 0.4422], ["O", "4e", 0.4691, 0.0949, 0.7157]], "relaxed_in": "r²SCAN+U (U = 1 eV on Ce)", "starting_structure": "a measured one from the Crystallography Open Database"}, "values": {"refractive_index_at_long_wavelengths": 1.68, "electronic_permittivity": 2.84, "refractive_index_at_589_nm": 1.7, "refractive_index_at_589_nm_by_polarisation": {"at 24° from c": 1.69, "at 45° from a": 1.7, "along b": 1.7}, "birefringence_at_long_wavelengths": 0.014, "birefringence_at_589_nm": 0.015, "abbe_number": 79, "onset_of_direct_absorption_at_1_per_μm_eV": 4.64, "onset_above_band_gap_eV": 0.01, "onset_of_direct_absorption_at_10_per_μm_eV": 7.5, "direct_absorption_at_589_nm_per_μm": 0, "efficiency_of_an_ideal_solar_cell_0.5_μm_thick_by_direct_absorption_percent": 0.0}, "ground_state": {"method": "r²SCAN+U", "program": "dft", "energy_above_hull_meV_per_atom": 0, "magnetic_order": "ferromagnetic", "kind_of_order_is_decided_in_this_method": false}, "notes_on_the_results": {"notes": ["Every transition is moved up by 2.66 eV, which makes the least direct gap 4.63 eV, as in HSE06. That is also its band gap.", "The transition across r²SCAN+U's least direct gap, at Γ, is forbidden or nearly so: its Kane energy 2|p|²/m is under 0.01 eV. No transition at that point up to 3.0 eV higher has a mean Kane energy of 1 eV.", "Some polarisation reaches 1 per μm at 4.63 eV, and each has done so by 6.85 eV. But they don't all reach it at once until 7.11 eV.", "Up to 12 eV, the mean ε₂, smoothed, has peaks of 0.46 at 7.5 eV, 1.1 at 8.4 eV and 3.4 at 11.2 eV.", "The shift exceeds the gap that it corrects, so the strength of the absorption near the edge is uncertain. Where that absorption is strong, the index is uncertain too, even at long wavelengths. In a magnet one shift for all transitions is crude, and those within an ion's own shell, which colour many such crystals, are missing. r²SCAN+U misplaces the f levels of Ce, so the transitions from or to them are unreliable.", "The remaining notes are on the crystal's structure and ground state.", "The magnetic order is undecided, since the lowest states are too close to rank with confidence."]}, "run_times": {"this_property": ["HSE06 single point with band energies (32 atoms, 20 k-points, bands at 7 k-points, spin-polarised): 30 min on 16 vCPUs (AMD EPYC).", "r²SCAN+U single point with independent-particle optics, 2 runs (32 atoms, 96 k-points, spin-polarised): 4.0 min (1 k-point for the optics, 92 empty bands) and 40 min (134 empty bands) on 16 vCPUs (AMD EPYC).", "Together these used 20 vCPU-hours."]}}